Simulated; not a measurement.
{"material": "amorphous Si₆₇B₂₆Al₇ oxide", "family": "silicate glasses and oxynitrides", "design": {"base": "Si", "second": "B", "second_percent": 26, "third": "Al", "third_percent": 7, "fourth": null, "fourth_percent": 0, "nitrogen": 0}, "nominal_atomic_percent": {"Al": 2.47, "B": 9.17, "O": 64.73, "Si": 23.63}, "method": "One cell of this glass, which learned potentials quenched from the melt and DFT then relaxed. One cell's values scatter about the glass's. Springs kept the hot anions from pairing. So fast a quench leaves more disorder than a real glass has, and the composition may really crystallise or unmix. VASP then calculated the cells in r²SCAN+rVV10 at one k-point, without spin. A cell counts as relaxed if no force is over 0.15 eV/Å. A learned potential proposes how the ions follow a strain or a field, and directions in which it slides are pinned. That can leave one cell's modulus a fifth too high. The moduli are Voigt's averages, an upper bound. Neighbours are counted within 1.32 times the cation's usual distance to its three nearest anions, and their means are over the cations. The mean bond length averages each kind of bond's median. The formation energy is from the elements' crystals and molecules, whose runs had their own cutoff and k-meshes, with no correction. The electrons' responses are plain r²SCAN's. The spectrum is of independent electrons on a finer mesh, with the empty bands raised by HSE06's shift. Tauc's line is fitted where α is 30,000 to 200,000 per cm, and no gap is given where it ends well below the cells' lowest transitions. The index is at 633 nm, from ε∞ in a finite field, with that spectrum's dispersion.", "check_against_measurements": {"summary": "Against measurements on dense films and bulk glasses of oxides and oxynitrides, this method's mean error, and its root-mean-square error in a change, were: density 1% low and 5% (45 cases); Young's modulus 18% low and 21% (29 cases); index 1% high and 3% (34 cases); dielectric constant κ 3% low and 37% (76 cases); Tauc gap 13% low and 23% (31 cases, and 1 with no value). Over amorphous materials of all sorts, they were 1% high and 2% for 50 bond lengths, and 1% high and 13% for 53 coordination numbers. No formation energy or thermal conductivity was compared.", "properties": {"density": {"bar": "met", "least_change_taken_as_resolved": "12%"}, "Young's modulus": {"bar": "missed, with an error in a change of 21% (23% among films), against a bar of 11% and 64% for predicting no change", "least_change_taken_as_resolved": "26%"}, "refractive index": {"bar": "missed, with an error in a change of 4.1% among films, against a bar of 3.5% and 19% for predicting no change", "least_change_taken_as_resolved": "7%"}, "dielectric constant κ": {"bar": "missed, with an error in a change of 37% (45% among films), against a bar of 15% and 90% for predicting no change", "least_change_taken_as_resolved": "57%"}, "Tauc gap": {"bar": "missed, with an error in a change of 23%, against a bar of 9% and 39% for predicting no change", "least_change_taken_as_resolved": "26%"}, "mean bond length": {"bar": "missed, with an error in a change of 2.7% among films, against a bar of 2% and 22% for predicting no change", "least_change_taken_as_resolved": "4%"}, "mean coordination number": {"bar": "missed, with an error in a change of 13% (15% among films), against a bar of 10% and 69% for predicting no change", "least_change_taken_as_resolved": "17%"}}}, "atoms_in_the_cell": {"Al": 3, "B": 9, "O": 66, "Si": 24}, "density_g_per_cm3": 2.116, "youngs_modulus_gpa": 58.179, "mean_coordination": 3.75, "mean_bond_length_angstrom": 1.581, "formation_energy_ev_per_atom": -2.849, "static_dielectric_constant": 3.858, "refractive_index": 1.461, "tauc_gap_ev": 7.521, "bulk_modulus_gpa": 37.565, "shear_modulus_gpa": 23.424, "electronic_dielectric_constant": 2.112, "hse06_gap_between_levels_at_gamma_ev": 6.662, "failures": [], "structure_from_the_learned_potential": {"cubic_cell_side_angstrom": 11.46, "positions_angstrom": {"Al": [[2.546, 8.605, 4.557], [8.323, 6.282, 4.547], [10.623, 5.079, 2.945]], "B": [[1.5, 0.061, 5.394], [3.808, 5.615, 0.608], [4.288, 0.692, 8.381], [10.397, 5.816, 6.013], [0.156, 0.036, 3.186], [1.36, 5.277, 11.409], [6.695, 6.4, 6.949], [4.349, 6.576, 3.99], [6.335, 1.107, 7.197]], "O": [[5.851, 3.539, 4.323], [1.215, 8.562, 5.639], [3.356, 0.187, 2.738], [6.183, 9.696, 8.818], [2.388, 5.913, 0.816], [6.509, 1.047, 3.491], [7.864, 7.682, 8.853], [9.68, 7.647, 10.958], [10.049, 5.513, 4.687], [7.939, 9.613, 6.942], [4.262, 2.608, 2.166], [0.819, 5.656, 2.958], [0.207, 5.924, 11.254], [11.042, 0.878, 2.298], [0.59, 10.987, 8.947], [4.665, 1.532, 9.383], [7.936, 4.989, 3.481], [4.659, 6.616, 0.817], [8.029, 7.868, 3.941], [3.447, 5.869, 3.181], [10.844, 3.482, 2.295], [6.919, 9.912, 2.532], [6.43, 5.661, 8.106], [0.699, 0.482, 4.388], [1.36, 2.011, 9.042], [4.129, 4.375, 0.213], [5.814, 2.323, 0.091], [6.163, 7.692, 6.912], [9.327, 0.44, 6.686], [3.979, 7.634, 4.745], [0.078, 8.051, 1.281], [7.259, 0.995, 8.191], [8.025, 10.783, 4.694], [9.75, 9.584, 8.981], [9.745, 0.817, 9.239], [6.647, 1.732, 6.03], [7.613, 5.962, 6.087], [5.222, 10.497, 4.392], [1.343, 0.566, 6.639], [2.111, 8.071, 2.934], [10.81, 7.973, 3.856], [10.445, 4.885, 6.99], [0.198, 10.174, 2.922], [7.883, 9.667, 10.918], [6.14, 4.381, 1.822], [9.03, 2.888, 7.799], [1.74, 2.181, 1.905], [7.107, 7.529, 1.491], [10.568, 7.135, 6.327], [5.088, 0.543, 7.304], [10.289, 9.722, 5.728], [9.307, 9.087, 2.006], [9.842, 6.069, 1.712], [4.273, 1.464, 4.834], [8.803, 5.198, 9.154], [5.628, 6.088, 3.939], [5.724, 11.174, 10.972], [10.432, 10.363, 11.088], [2.674, 10.671, 5.028], [3.091, 0.052, 8.441], [5.573, 8.535, 11.043], [6.805, 6.142, 10.723], [0.015, 2.208, 11.436], [3.524, 1.005, 0.254], [10.951, 3.788, 9.33], [1.647, 4.121, 10.775]], "Si": [[3.928, 11.458, 4.244], [6.71, 10.903, 3.775], [10.615, 6.892, 0.593], [8.901, 10.482, 6.018], [10.839, 8.857, 2.501], [8.848, 1.307, 7.969], [7.486, 6.13, 9.25], [5.821, 1.993, 4.649], [2.074, 6.509, 2.591], [3.168, 1.481, 1.768], [0.128, 2.256, 1.627], [7.844, 8.557, 2.514], [1.587, 0.586, 8.269], [6.382, 4.744, 3.382], [7.02, 8.689, 7.856], [10.564, 10.905, 9.538], [6.35, 9.8, 10.43], [9.373, 9.176, 10.55], [0.61, 2.984, 10.136], [9.784, 4.222, 8.313], [11.108, 8.364, 5.401], [6.1, 7.185, 0.292], [5.137, 3.413, 1.066], [4.943, 1.11, 10.909]]}}, "structure_relaxed_by_dft": {"cubic_cell_side_angstrom": 11.442, "positions_angstrom": {"Al": [[2.551, 8.616, 4.561], [8.316, 6.272, 4.539], [10.598, 5.076, 2.953]], "B": [[1.495, 0.056, 5.382], [3.797, 5.615, 0.614], [4.29, 0.661, 8.354], [10.381, 5.819, 6.014], [0.145, 0.041, 3.176], [1.354, 5.253, 11.404], [6.69, 6.386, 6.935], [4.347, 6.575, 3.996], [6.331, 1.092, 7.18]], "O": [[5.826, 3.539, 4.312], [1.218, 8.574, 5.642], [3.346, 0.196, 2.722], [6.167, 9.687, 8.806], [2.377, 5.9, 0.834], [6.49, 1.055, 3.47], [7.835, 7.668, 8.845], [9.659, 7.626, 10.944], [10.036, 5.512, 4.684], [7.924, 9.603, 6.931], [4.243, 2.617, 2.149], [0.812, 5.647, 2.96], [0.194, 5.887, 11.253], [10.994, 0.884, 2.301], [0.596, 10.946, 8.935], [4.664, 1.52, 9.346], [7.929, 4.972, 3.482], [4.644, 6.616, 0.844], [8.021, 7.86, 3.942], [3.444, 5.854, 3.191], [10.815, 3.489, 2.28], [6.918, 9.902, 2.506], [6.415, 5.641, 8.093], [0.692, 0.477, 4.38], [1.372, 1.99, 9.031], [4.127, 4.384, 0.195], [5.806, 2.33, 0.077], [6.148, 7.677, 6.898], [9.312, 0.447, 6.673], [3.979, 7.638, 4.748], [0.09, 8.032, 1.27], [7.252, 0.988, 8.182], [8.008, 10.773, 4.678], [9.735, 9.561, 8.965], [9.743, 0.814, 9.222], [6.638, 1.734, 6.017], [7.631, 5.961, 6.089], [5.215, 10.478, 4.363], [1.348, 0.55, 6.63], [2.112, 8.062, 2.942], [10.81, 7.963, 3.851], [10.433, 4.891, 6.992], [0.209, 10.163, 2.899], [7.868, 9.652, 10.901], [6.128, 4.383, 1.817], [9.014, 2.89, 7.791], [1.718, 2.173, 1.901], [7.105, 7.512, 1.492], [10.551, 7.139, 6.324], [5.094, 0.501, 7.28], [10.271, 9.72, 5.705], [9.302, 9.073, 2.002], [9.817, 6.076, 1.732], [4.261, 1.458, 4.828], [8.79, 5.189, 9.153], [5.63, 6.088, 3.937], [5.71, 11.161, 10.963], [10.416, 10.341, 11.079], [2.67, 10.644, 5.003], [3.094, 0.018, 8.428], [5.559, 8.521, 11.031], [6.778, 6.126, 10.713], [0.006, 2.191, 11.409], [3.509, 1.019, 0.235], [10.95, 3.778, 9.306], [1.654, 4.1, 10.768]], "Si": [[3.92, 11.439, 4.223], [6.701, 10.892, 3.749], [10.595, 6.872, 0.597], [8.883, 10.474, 6.002], [10.838, 8.841, 2.493], [8.84, 1.309, 7.96], [7.465, 6.112, 9.243], [5.809, 1.994, 4.639], [2.073, 6.495, 2.6], [3.149, 1.488, 1.751], [0.106, 2.252, 1.618], [7.84, 8.544, 2.511], [1.594, 0.563, 8.258], [6.371, 4.741, 3.377], [7.001, 8.681, 7.84], [10.553, 10.879, 9.528], [6.334, 9.789, 10.418], [9.356, 9.156, 10.536], [0.62, 2.968, 10.117], [9.774, 4.219, 8.306], [11.096, 8.364, 5.398], [6.084, 7.174, 0.305], [5.128, 3.419, 1.052], [4.933, 1.118, 10.877]]}}, "run_times": ["melt and quench on the learned potential PET-MAD-S 1.6 (with VASP's single points, to correct its pressure), 6 runs (102 atoms): 5,952 to 9,011 s each on 4 vCPUs (AMD EPYC).", "r²SCAN+rVV10 relaxation in VASP, 6 runs (102 atoms): 217 to 801 s each on 16 vCPUs (AMD EPYC, Intel Xeon).", "r²SCAN response to a field in VASP, 4 runs (102 atoms): 615 to 1,284 s each on 16 vCPUs (AMD EPYC, Intel Xeon).", "r²SCAN response to a field in VASP (again, by damped steps, as the Born charges had missed their sum rule), 4 runs (102 atoms): 916 to 2,418 s each on 16 vCPUs (AMD EPYC, Intel Xeon).", "r²SCAN+rVV10 force constants in VASP, 4 runs (102 atoms): 387 to 730 s each on 16 vCPUs (AMD EPYC, Intel Xeon).", "r²SCAN+rVV10 elastic constants in VASP, 6 runs (102 atoms): 572 to 1,639 s each on 16 vCPUs (AMD EPYC, Intel Xeon).", "HSE06 levels in VASP, 4 runs (102 atoms): 116 to 135 s each on 16 vCPUs (Intel Xeon).", "r²SCAN optical spectrum in VASP, 4 runs (102 atoms): 394 to 820 s each on 16 vCPUs (AMD EPYC, Intel Xeon)."]}